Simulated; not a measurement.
{"formula": "TiCuAs2", "space_group": "P4/nmm", "property": "plasma frequency and Fermi velocity", "method": {"name": "r²SCAN", "program": "The DFT code and BoltzTraP2 26.3.1", "known_error": "In our tests on 28 metals, its plasma frequencies missed the measured ones by 13% in the median and were mostly too high, most of all in the magnets Fe and FeSn, at 1.7 and 2.6 times the measured."}, "notes": ["BoltzTraP2 interpolated the bands from 400 irreducible k-points. The sums over the Fermi surface are at 300 K, without spin–orbit coupling. The plasma frequency is Drude's, unscreened. All electrons are taken to have one mean free path λ, which isn't calculated. Correlations that make electrons heavier are left out."], "values": {"plasma_frequency_eV": 3.81, "rms_fermi_velocity_1e5_m_per_s": 4.28, "resistivity_times_mean_free_path_1e-16_ohm_m2": 16.2, "lowest_plasma_frequency_eV": 2.34, "highest_plasma_frequency_eV": 4.37, "resistivity_times_mean_free_path_along_best_axis_1e-16_ohm_m2": 12.5, "resistivity_times_mean_free_path_along_worst_axis_1e-16_ohm_m2": 39.1}, "structure": {"origin_choice": 2, "cell": {"a": 3.684, "c": 9.18}, "sites": [["Ti", "2c", 0.25, 0.25, 0.2859], ["Cu", "2a", 0.75, 0.25, 0], ["As", "2b", 0.75, 0.25, 0.5], ["As", "2c", 0.25, 0.25, 0.8165]], "relaxed_in": "r²SCAN", "starting_structure": "a calculated one from the Alexandria database"}, "ground_state": {"method": "r²SCAN", "program": "dft", "energy_above_hull_meV_per_atom": 82, "magnetic_order": "none"}, "notes_on_the_results": {"notes": ["The plasma frequency is 4.37 eV in the ab plane and 2.34 along c, with a root mean square of 3.81. On their own k-mesh, these sums have 0.47 states per eV and atom at the Fermi level.", "The resistivity times λ is 12.5 × 10⁻¹⁶ Ω m² in the ab plane and 39.1 along c, with a harmonic mean of 16.2."]}, "run_times": {"this_property": ["r²SCAN single point with band energies, 2 runs (8 atoms, 384 k-points): 9 s (bands at 72 k-points) and 37 s (bands at 165 k-points) on 4 vCPUs.", "r²SCAN single point with band energies, 3 runs (8 atoms, 384 k-points): from 10 s (bands at 400 k-points) to 19 s (bands at 320 k-points) on 16 vCPUs (Intel Xeon), summing to 45 s.", "BoltzTraP2, band interpolation and Boltzmann transport, 3 runs (8 atoms): from 4 s (3 bands, 72 irreducible k-points) to 5 s (7 bands, 400 irreducible k-points) on 4 vCPUs (AMD EPYC), summing to 13 s.", "Together these used 16 vCPU-minutes."]}}